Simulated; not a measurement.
{"formula": "C15H14O5S", "space_group": "P-1", "property": "Bader charges", "method": {"name": "r²SCAN+rVV10, with Bader's analysis of the density", "program": "our DFT code", "known_error": "In our tests on over 100 crystals, our DFT code's and VASP's mean charges of an element differed by 0.01 e in the median, and by about 0.3 e at most, in perchlorates, where our DFT code's match a calculation with all the electrons."}, "notes": ["Sites are numbered by element in the order of the structure's list, and are given only where an element's atoms differ by 0.05 e or more.", "A Bader charge is not an oxidation state: in a salt it's usually smaller, and in an alloy it also counts how the atoms share the space.", "Our own script averages the atoms' charges, and gives any maximum of the density on a bond between two like atoms of a non-metal or metalloid to those atoms.", "The remaining notes are on the crystal's structure and ground state.", "In a crystal of molecules, the gap in r²SCAN+rVV10 was typically 35 to 45% narrower than by G₀W₀ in our tests."], "caution": "The crystal's structure or ground state is in some doubt; see the notes after the results.", "structure": {"cell": {"a": 7.682, "b": 8.653, "c": 11.069, "alpha": 98.67, "beta": 103.93, "gamma": 105.7}, "sites": [["C", "2i", 0.0188, 0.2969, 0.0953], ["C", "2i", 0.0407, 0.5838, 0.7123], ["C", "2i", 0.0658, 0.3428, 0.2286], ["C", "2i", 0.1403, 0.675, 0.9784], ["C", "2i", 0.1384, 0.2209, 0.0339], ["C", "2i", 0.1733, 0.0146, 0.3798], ["C", "2i", 0.1979, 0.5569, 0.7884], ["C", "2i", 0.2552, 0.9174, 0.461], ["C", "2i", 0.2502, 0.603, 0.9214], ["C", "2i", 0.2961, 0.7804, 0.4067], ["C", "2i", 0.2934, 0.9673, 0.5934], ["C", "2i", 0.3727, 0.6909, 0.4857], ["C", "2i", 0.3724, 0.879, 0.6739], ["C", "2i", 0.3483, 0.0391, 0.8577], ["C", "2i", 0.4082, 0.739, 0.6167], ["H", "2i", 0.0027, 0.5484, 0.6091], ["H", "2i", 0.0677, 0.1679, 0.9324], ["H", "2i", 0.1448, 0.1206, 0.4317], ["H", "2i", 0.178, 0.7109, 0.0819], ["H", "2i", 0.1877, 0.3201, 0.2861], ["H", "2i", 0.1721, 0.1261, 0.0811], ["H", "2i", 0.2669, 0.7451, 0.3041], ["H", "2i", 0.2732, 0.3146, 0.0452], ["H", "2i", 0.1949, 0.0044, 0.8171], ["H", "2i", 0.2639, 0.0768, 0.6322], ["H", "2i", 0.3739, 0.5828, 0.9789], ["H", "2i", 0.404, 0.5823, 0.4474], ["H", "2i", 0.3831, 0.0424, 0.9593], ["H", "2i", 0.4171, 0.1597, 0.8428], ["O", "2i", 0.1372, 0.9846, 0.2637], ["O", "2i", 0.2331, 0.383, 0.5879], ["O", "2i", 0.4169, 0.9161, 0.802], ["O", "2i", 0.4687, 0.4231, 0.7977], ["O", "2i", 0.4866, 0.6497, 0.6961], ["S", "2i", 0.3427, 0.4824, 0.7133]], "relaxed_in": "r²SCAN+rVV10", "starting_structure": "a measured one from the Crystallography Open Database"}, "values": {"mean_charges_e": {"C": 0.14, "H": 0.07, "O": -1.26, "S": 3.17}, "charges_of_unlike_sites_e": {"C1": 0.0, "C2": -0.02, "C3": -0.01, "C4": -0.01, "C5": -0.03, "C6": 1.0, "C7": -0.21, "C8": -0.01, "C9": 0.0, "C10": 0.0, "C11": -0.03, "C12": 0.01, "C13": 0.61, "C14": 0.42, "C15": 0.44, "H1": 0.09, "H2": 0.05, "H3": 0.06, "H4": 0.06, "H5": 0.08, "H6": 0.06, "H7": 0.08, "H8": 0.04, "H9": 0.06, "H10": 0.08, "H11": 0.1, "H12": 0.08, "H13": 0.06, "H14": 0.06, "O1": -1.18, "O2": -1.38, "O3": -1.16, "O4": -1.38, "O5": -1.22}, "mean_basin_volumes_Å3": {"C": 10.1, "H": 6.4, "O": 16.8, "S": 5.8}}, "ground_state": {"method": "r²SCAN+rVV10", "program": "our DFT code", "energy_above_hull_meV_per_atom": 246, "magnetic_order": "none"}, "notes_on_the_results": {"notes": ["The remaining notes are on the crystal's structure and ground state.", "The crystal's relaxation moved far from the starting structure.", "Its volume ends 7% smaller than in the measured structure from which it began. The calculation leaves out thermal and zero-point expansion."]}, "run_times": {"this_property": ["Our DFT code, r²SCAN+rVV10 single point with Bader charges (70 atoms, 60 k-points): 34 s on 16 vCPUs (AMD EPYC)."]}}